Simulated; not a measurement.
{"formula": "ZnSiAsP", "space_group": "I2_12_12_1", "property": "point defect", "of": {"defect": "P vacancy"}, "method": {"name": "r²SCAN supercell at one k-point, searched from several starting structures in PBEsol, corrected for its size, and set against HSE06's band edges", "program": "VASP 6.6.1, with our DFT code for the band edges and the permittivity, and pydefect 0.10.1 for the correction", "known_error": "Seven anion vacancies' levels were 0.6 eV from measured ones on average; formation energies were 0.5 eV off for Schottky and Frenkel pairs, nearly all in halides, and a like calculation of neutral oxygen vacancies was 0.8 eV off."}, "notes": ["Charges from +3 to −1 were calculated, in a supercell of 48 atoms whose images lie 10.2 Å apart. There, at one mean-value k-point, away from Γ, VASP relaxed twelve defect structures with PBEsol, and then, with r²SCAN, the best at each charge that the defect held. A relaxation stops, often at its first step in the second functional, once it is predicted to gain under 4 meV more in the first or 8 meV in the second, and that gain is counted. One that runs out of steps may have up to 50 meV left. The size correction (after Kumagai and Oba) uses a static permittivity of 11.9.", "The remaining notes are on the crystal's structure and ground state.", "The gap in r²SCAN is typically 20 to 30% too narrow, by our tests."], "values": {"host_band_gap_eV": 1.81, "stable_charges": [1, 0, -1], "transition_levels": [{"charges": "+1/0", "above_valence_band_eV": 0.71, "below_conduction_band_eV": 1.1}, {"charges": "0/-1", "above_valence_band_eV": 1.06, "below_conduction_band_eV": 0.75}], "formation_energy_with_fermi_level_at_valence_band_top_eV": {"+1": 1.75, "0": 2.46, "-1": 3.52}, "formation_energy_with_fermi_level_in_mid_gap_eV": 2.46, "growth_for_these_energies": {"favours_the_defect": "most", "chemical_potentials_from_elements_at_0_K_eV": {"P": -0.81}, "in_equilibrium_with": ["the phases into which the crystal would decompose, in its place", "elemental Si", "elemental Zn", "solid ZnSiP₂ from the Materials Project"]}, "opposite_growth": {"chemical_potentials_from_elements_at_0_K_eV": {"P": -0.25}, "in_equilibrium_with": ["the phases into which the crystal would decompose, in its place", "elemental As", "solid ZnSiAs₂ from the Materials Project", "solid ZnSiP₂ from the Materials Project"], "adds_to_formation_energy_eV": 0.56}, "unpaired_electrons": {"+1": 0, "0": 1, "-1": 0}, "capture_of_a_carrier": {"charge_before": -1, "captures": "hole", "zero_phonon_line_eV": 1.06, "relaxation_energy_eV": 0.49, "mean_phonon_energy_meV": 13, "huang_rhys_factor": 36.4, "classical_barrier_to_nonradiative_capture_eV": 0.17, "emission_peak_if_radiative_eV": 0.58, "emission_width_at_300_K_eV": 0.38}}, "structure": {"cell": {"a": 5.471, "b": 5.509, "c": 10.694}, "sites": [["Zn", "4c", 0, 0.25, 0.1175], ["Si", "4c", 0, 0.25, 0.6213], ["As", "4a", 0.26, 0, 0.25], ["P", "4b", 0.25, 0.5197, 0]], "relaxed_in": "r²SCAN", "starting_structure": "a calculated one from the Materials Project"}, "ground_state": {"method": "r²SCAN", "program": "our DFT code", "energy_above_hull_meV_per_atom": 8, "magnetic_order": "none"}, "notes_on_the_results": {"notes": ["Aligned by the mean electrostatic potential, HSE06's valence-band top lies 0.27 eV below r²SCAN's, and its conduction-band bottom 0.13 eV above r²SCAN's, whose gap is 1.41 eV with the supercell's settings. Unless it is said below, a deep level stays put while those edges move, so its depth changes by that edge's shift.", "At a charge of +1, its 2 nearest Si (at first 2.27 Å away) move about 0.2 Å inwards, and its 2 nearest Zn (at first 2.38 Å away) move about 0.45 Å outwards. At a charge of 0, with one unpaired electron and 51% of the atoms' spin on two Si, its 2 nearest Si (at first 2.27 Å away) move about 0.2 Å inwards, and its 2 nearest Zn (at first 2.38 Å away) move about 0.3 Å outwards. At a charge of −1, its 2 nearest Si (at first 2.27 Å away) move about 0.2 Å inwards, and its 2 nearest Zn (at first 2.38 Å away) move about 0.5 Å inwards.", "These energies put the crystal 8 meV per atom above its competing phases of other formulas, which is within the functional's error, so it is taken as level with them, which narrows the chemical potentials' range or fixes them.", "At a charge of −1 the defect can capture a hole from the valence-band top, which frees 1.06 eV. The atoms then move, by 11.5 amu^½ Å in mass-weighted distance, and give 0.49 eV to phonons, so the emission peaks at 0.58 eV. Of that relaxation, 0.02 eV is the correction for the cell's size, mostly for the ions' polarisation beyond it. The motion and its forces are only those within the cell. By the forces that set off that motion, the phonons' mean energy is 13 meV, and so the Huang–Rhys factor is 36. That makes the band 0.19 eV wide at half its height in the cold, and 0.38 eV at 300 K. The two states' parabolas cross 0.17 eV up, which is the classical barrier to capture without light. Any error in HSE06's gap passes into these energies. Stiff modes rule the phonons' mean energy, so the Huang–Rhys factor is a lower bound. In our tests in GaN, this method's emission peaks were 0.15 to 0.9 eV too low."]}, "run_times": {"this_property": ["Our DFT code, r²SCAN single point (8 atoms, 72 k-points): 11 s on 4 vCPUs (Intel Xeon Platinum 8259CL).", "Our DFT code, HSE06 single point with band energies (8 atoms, 5×5×5 k-mesh, bands at 3 k-points): 69 s on 16 vCPUs (AMD EPYC).", "Our DFT code, r²SCAN single point with band energies (8 atoms, 128 k-points, bands at 4 k-points): 10 s on 4 vCPUs (AMD EPYC).", "Our DFT code, r²SCAN DFPT Γ-point phonons, permittivity and Born charges with their ground state (8 atoms, 128 k-points, 432-point k-mesh for the density and further k-points of its own for the field's response): 43 s on 16 vCPUs (AMD EPYC).", "pydefect, finite-size charge corrections, 12 runs: 2 to 4 s each on 4 vCPUs (AMD EPYC), summing to 34 s.", "Its runs, timed or not, include those on the perfect crystal, and any on an element, but not those behind its hull of competing phases."]}}